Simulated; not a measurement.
{"formula": "AgGaSe2", "space_group": "I-42d", "property": "the electronic and static permittivities, Born charges and optical vibrations at Γ", "method": {"name": "the dielectric response, starting from the crystal as relaxed in r²SCAN+D3", "program": "our DFT code", "as_run": ["Our DFT code calculated the response to a field and the vibrations at Γ by perturbation theory in r²SCAN+D3, for the relaxed crystal. The k-mesh may be coarse for the vibrations. It wasn't refined further, since a small error in their forces would change the static permittivity by under 4%."], "in_general": "Perturbation theory gives the electronic permittivity and, except in most magnets, the Born charges. Where it can't take the ground state's functional, another stands in. Harmonic vibrations give the ions' part. Against measurements, r²SCAN's electronic permittivity was typically 5% off (HSE06's 2%), at worst 31% high or 66% low, and the top frequency 3%. Across 120 crystals, r²SCAN's static permittivity was typically 4% off below 20, and 21% above. Our DFT code gives the electrons' response and force constants. A repeat uses VASP. Our own scripts take slopes where runs give only forces or Berry phases, impose symmetry and sum rules, find the modes, and apply Gonze and Lee's formulas.", "caveats": ["In our tests r²SCAN's ε∞ was 7% above measurement in GaAs, but 29% in Cu₂O, whose band edge has d states."]}, "caution": "Some of these results are doubtful; see the notes after them.", "structure": {"cell": {"a": 5.986, "c": 10.917}, "sites": [["Ag", "4a", 0, 0, 0], ["Ga", "4b", 0, 0, 0.5], ["Se", "8d", 0.2816, 0.25, 0.125]], "relaxed_in": "r²SCAN+D3", "starting_structure": "a measured one from the Crystallography Open Database"}, "values": {"electronic_permittivity": null, "static_permittivity": null, "refractive_index": null, "birefringence": null, "lowest_optical_vibration_at_Γ_in_cm⁻¹": null, "highest_vibration_at_Γ_without_the_longitudinal_shift_in_cm⁻¹": null, "highest_vibration_at_Γ_with_the_longitudinal_shift_in_cm⁻¹": null}, "notes_on_the_results": {"notes": ["Our DFT code calculated the response to a field and the vibrations at Γ by perturbation theory in r²SCAN+D3, for the relaxed crystal. The k-mesh may be coarse for the vibrations. It wasn't refined further, since a small error in their forces would change the static permittivity by under 4%.", "This tool's values are printed only as calculated, and are too unsure to count as results. The response to a field didn't converge with the k-points. Our DFT code puts the error of ε∞ at 0.85.", "Electronic permittivity ε∞, with the ions held: 7.78 in the plane of a and b and 7.63 along c, with a mean of 7.73. Well below the gap and above the vibrations, the mean gives a refractive index of 2.780, and the birefringence is 0.027, with the lower index for a field along c. In r²SCAN+D3, whose gaps are usually too narrow, the least direct gap is only 0.89 eV, so the index and the figures that follow from it may be too large. In our tests r²SCAN's ε∞ was 7% above measurement in GaAs, but 29% in Cu₂O, whose band edge has d states.", "Born charges in e, as means over directions: Ag +1.17, Ga +2.71, Se −1.94 (principal values −2.80, −1.71 and −1.30).", "Static permittivity, with the ions free and the cell held: 10.4 in the plane of a and b and 10.4 along c, with a mean of 10.4. Of the 2.66 that the ions add to the mean, 1.03 comes from the vibration at 243 cm⁻¹ (kinetic energy 63% Ga and 37% Se), 0.46 from that at 244 cm⁻¹ (60% Se and 40% Ga) and 0.45 from that at 151 cm⁻¹ (71% Se and 19% Ag). The lowest vibration that adds 0.1 or more is at 21 cm⁻¹ (65% Ag and 31% Se), and adds 0.11. The polar vibrations' mean frequency, weighted by what each adds and taken over inverse squares, is 91 cm⁻¹.", "Optical vibrations at Γ, without the longitudinal shift, in cm⁻¹: 21* (×2), 54*, 55, 81* (×2), 133* (×2), 151*, 156, 156, 160* (×2), 177, 208, 239, 243* (×2), 244*, 247* (×2). Those marked * are infrared-active. The lowest one's kinetic energy is 65% Ag and 31% Se, and the highest one's 54% Se and 46% Ga. With the field that a long polar wave brings, the highest frequency in any direction is 268 cm⁻¹, and that vibration's kinetic energy is 56% Ga and 43% Se."], "on_the_method": {"caveats": ["This tool's values are printed only as calculated, and are too unsure to count as results.", "In r²SCAN+D3, whose gaps are usually too narrow, the least direct gap is only 0.89 eV, so the index and the figures that follow from it may be too large."]}}, "run_times": {"this_calculation": ["Our DFT code, r²SCAN+D3 DFPT Γ-point phonons, permittivity and Born charges with their ground state (8 atoms, 147 k-points, 256-point k-mesh for the field's response in a reduced basis): 8.2 min on 16 vCPUs (Intel Xeon).", "Our DFT code, r²SCAN+D3 DFPT permittivity and Born charges with their ground state (8 atoms, 432 k-points, 1,008-point k-mesh for the field's response in a reduced basis): 8.4 min on 16 vCPUs (AMD EPYC).", "Together these used 4.4 vCPU-hours."]}}